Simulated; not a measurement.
{"formula": "Ba4CaCu2V4F28", "space_group": "C2", "property": "electric field gradients and quadrupole couplings", "method": {"name": "r²SCAN+U (U = 1 eV on V)", "program": "dft", "known_error": "In our tests on 74 crystals, none a known magnet or with a U, 83 quadrupole couplings lay typically 10% from the measured ones, but small ones can be far off, and in four salts with nearly degenerate d orbitals Fe's Mössbauer splittings were mostly 1.6 to 3 times too large."}, "notes": ["The gradients are for atoms at rest. Vzz is the tensor's principal value of largest size. A coupling is the size of eQVzz/h, for the isotope's tabulated quadrupole moment Q (Stone, IAEA, INDC(NDS)-0833, 2021). A site's number counts its element's sites in the structure's order.", "The gradients are those of the magnetic state, whose order, uneven filling of the orbitals or slight distortion can give a site a gradient or an asymmetry that the structure's symmetry forbids. Where it makes a site's atoms differ, the largest is given. An NQR line leaves out the hyperfine field of that order, which would split it.", "The remaining notes are on the crystal's structure and ground state.", "r²SCAN+U can choose the wrong magnetic order, or give one to a crystal that really has none."], "caution": "Some of these results are doubtful; see the notes after them.", "structure": {"cell": {"a": 13.881, "b": 5.339, "c": 14.839, "beta": 92.15}, "sites": [["Ba", "4c", 0.1841, 0, 0.371], ["Ba", "4c", 0.1871, 0.1314, 0.8724], ["Ca", "2a", 0, 0.6378, 0], ["Cu", "4c", 0.0072, 0.5559, 0.2527], ["V", "4c", 0.1219, 0.0295, 0.6288], ["V", "4c", 0.1227, 0.0803, 0.1235], ["F", "4c", 0.0037, 0.1158, 0.5948], ["F", "4c", 0.0068, -0.0137, 0.9058], ["F", "4c", 0.0488, 0.4958, 0.8632], ["F", "4c", 0.068, 0.6229, 0.3618], ["F", "4c", 0.0866, 0.2594, 0.2347], ["F", "4c", 0.0753, 0.8569, 0.7315], ["F", "4c", 0.1214, 0.3544, 0.0398], ["F", "4c", 0.1408, 0.7481, 0.5641], ["F", "4c", 0.1413, 0.7927, 0.2003], ["F", "4c", 0.1324, 0.3237, 0.7025], ["F", "4c", 0.16, 0.8561, 0.0233], ["F", "4c", 0.1799, 0.2082, 0.537], ["F", "4c", 0.2432, 0.9709, 0.6811], ["F", "4c", 0.2453, 0.6491, 0.8483]], "relaxed_in": "r²SCAN+U (U = 1 eV on V)", "starting_structure": "a calculated one from the Materials Project"}, "values": {"sites": {"Ba1": {"Vzz_1e21_V_per_m2": -7.54, "asymmetry": 0.65, "isotope": "137Ba", "quadrupole_coupling_size_MHz": 43.0, "highest_NQR_line_MHz": 23.0}, "Ba2": {"Vzz_1e21_V_per_m2": 5.28, "asymmetry": 0.53, "isotope": "137Ba", "quadrupole_coupling_size_MHz": 30.2, "highest_NQR_line_MHz": 15.8}, "Ca": {"Vzz_1e21_V_per_m2": 2.02, "asymmetry": 0.6, "isotope": "43Ca", "quadrupole_coupling_size_MHz": 2.0, "highest_NQR_line_MHz": 0.412}, "Cu": {"Vzz_1e21_V_per_m2": -16.2, "asymmetry": 0.32, "Vzz_axis": "at 87° to its shortest bond (to F)", "isotope": "63Cu", "quadrupole_coupling_size_MHz": 86.3, "highest_NQR_line_MHz": 43.8}, "V1": {"Vzz_1e21_V_per_m2": 7.35, "asymmetry": 0.5, "isotope": "51V", "quadrupole_coupling_size_MHz": 9.24, "highest_NQR_line_MHz": 1.93}, "V2": {"Vzz_1e21_V_per_m2": -8.34, "asymmetry": 0.26, "isotope": "51V", "quadrupole_coupling_size_MHz": 10.5, "highest_NQR_line_MHz": 2.23}, "F1": {"Vzz_1e21_V_per_m2": 5.86, "asymmetry": 0.08}, "F2": {"Vzz_1e21_V_per_m2": 5.34, "asymmetry": 0.21}, "F3": {"Vzz_1e21_V_per_m2": 9.07, "asymmetry": 0.43}, "F4": {"Vzz_1e21_V_per_m2": 11.4, "asymmetry": 0.19}, "F5": {"Vzz_1e21_V_per_m2": 8.86, "asymmetry": 0.67}, "F6": {"Vzz_1e21_V_per_m2": 9.44, "asymmetry": 0.31}, "F7": {"Vzz_1e21_V_per_m2": 4.98, "asymmetry": 0.5}, "F8": {"Vzz_1e21_V_per_m2": 7.07, "asymmetry": 0.66}, "F9": {"Vzz_1e21_V_per_m2": 4.5, "asymmetry": 0.8}, "F10": {"Vzz_1e21_V_per_m2": 6.66, "asymmetry": 0.41}, "F11": {"Vzz_1e21_V_per_m2": 4.71, "asymmetry": 0.3}, "F12": {"Vzz_1e21_V_per_m2": 7.48, "asymmetry": 0.26}, "F13": {"Vzz_1e21_V_per_m2": 5.95, "asymmetry": 0.13}, "F14": {"Vzz_1e21_V_per_m2": 4.89, "asymmetry": 0.74}}}, "ground_state": {"method": "r²SCAN+U", "program": "dft", "energy_above_hull_meV_per_atom": 23, "magnetic_order": "ferrimagnetic", "kind_of_order_is_decided_in_this_method": false}, "notes_on_the_results": {"notes": ["By Löwdin's projections, Cu's d orbitals hold 9.20 electrons, and dxy + dx²−y² − (dxz + dyz)/2 − dz² is −0.67, with z along the axis of Vzz. These counts move charge from anions to cations, so they compare only between sites with like neighbours, and to about 0.03 electron. A positive imbalance makes Vzz more positive, but uneven p orbitals, which aren't counted, often outweigh it.", "Where the asymmetry is near 1, Vzz's sign and axis say little.", "The remaining notes are on the crystal's structure and ground state.", "The crystal's relaxation moved far from the starting structure.", "The magnetic order is undecided, since the lowest states are too close to rank with confidence.", "The electrons with a U may settle in several states, and this is the lowest that a search found in this cell.", "The crystal has moments on Cu, which has no U, and in our tests on such compounds the gap in r²SCAN+U was typically a third of HSE06's."]}, "run_times": {"this_property": ["r²SCAN+U single point with electric field gradients (39 atoms, 80 k-points, spin-polarised): 5.0 min on 16 vCPUs (AMD EPYC).", "r²SCAN+U single point (39 atoms, 80 k-points, spin-polarised): 5.2 min on 16 vCPUs (AMD EPYC).", "Together these used 2.7 vCPU-hours."]}}